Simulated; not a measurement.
{"formula": "K2PdPtO4", "space_group": "Amm2", "property": "band gap", "method": {"name": "HSE06, without phonons or spin–orbit coupling", "program": "dft", "known_error": "In our one test on a magnet of a 4d or 5d metal HSE06's gap was about 2 eV wider than the measured one, and in 44 magnetic insulators of 3d metals it missed by 0.7 eV on average."}, "notes": ["Whether the gap is direct is judged in the zone of the magnetic cell, which is twice as large as the crystal's primitive cell and folds its bands.", "Spin–orbit coupling, which is left out, may change this gap.", "The remaining notes are on the crystal's structure and ground state.", "The magnetic orders were compared without spin–orbit coupling, which is strong on Pt, and can change which is lowest.", "r²SCAN can choose the wrong magnetic order, or give one to a crystal that really has none."], "caution": "Some of these results are doubtful; see the notes after them.", "structure": {"cell": {"a": 5.959, "b": 4.318, "c": 11.785}, "sites": [["K", "2a", 0, 0, 0], ["K", "2b", 0.5, 0, 0.4069], ["Pd", "2a", 0, 0, 0.7052], ["Pt", "2b", 0.5, 0, 0.6999], ["O", "4c", 0.2484, 0, 0.5935], ["O", "4c", 0.259, 0, 0.8117]], "relaxed_in": "r²SCAN", "starting_structure": "a calculated one from the Open Quantum Materials Database"}, "values": {"band_gap_eV": 1.59, "gap_type": "indirect", "least_direct_gap_eV": 1.64, "band_gap_with_spin_orbit_eV": null, "sizes_of_the_largest_moments_within_atomic_spheres_μB": {"Pt": 0.57, "O": 0.27}}, "ground_state": {"method": "r²SCAN", "program": "dft", "energy_above_hull_meV_per_atom": 54, "band_gap_eV": 0.59, "band_gap_with_spin_orbit_eV": 0.57, "magnetic_order": "antiferromagnetic"}, "notes_on_the_results": {"notes": ["HSE06 can hold up moments and open a false gap in a compound of a 4d or 5d metal that is really a metal, as many ruthenates and molybdates are.", "HSE06 with spin–orbit coupling isn't set up here for magnets. The change that the coupling makes in r²SCAN would leave a gap of 1.58 eV, but what it does to this partly filled shell there needn't hold in HSE06."]}, "run_times": {"this_property": ["HSE06 single point with band energies (16 atoms, 24 k-points, bands at 5 k-points, spin-polarised): 74 s on 16 vCPUs (Intel Xeon)."]}}